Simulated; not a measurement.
{"formula": "La2MgTe4", "space_group": "I-42d", "property": "surface energy and band edges", "of": {"face": "(1 0 1)", "terminations": ["half a plane of La, with Te at 0.76 Å beneath it as cut", "half a plane of La, with Te at 0.76 Å beneath it as cut"]}, "method": {"name": "r²SCAN+rVV10 on a slab, with HSE06 for the band edges that are marked so", "program": "dft", "known_error": "In our tests on ten faces, ionisation energies were on average 0.4 eV off in HSE06 and 0.8 in r²SCAN, and up to 1.1 and 1.7 too low (MgO), and seven faces' affinities 0.3 and 0.4 eV off on average, and up to 0.9 and 1.2; the surface energy is untested."}, "notes": ["The cut leaves half of one plane on each side, and a face that ends in a whole plane can have very different values.", "The cut breaks 9.3 La–Te (3.15 to 3.51 Å) and 3.1 Mg–Te (2.95 Å) bonds per nm², besides 6.2 Mg–Te (3.65 Å) contacts, for the two new faces together.", "The slab's two sides end in the same planes, but their atoms may lie differently, so its energy and stress are their means, and any pair of numbers has one for each.", "The slab is bare and stoichiometric. A learned potential (PET-OMat) chose its cut and starting positions, from which r²SCAN+rVV10 relaxed it, with its middle held. A reconstruction may have been missed.", "The remaining notes are on the crystal's structure and ground state.", "The gap in r²SCAN+rVV10 is typically 20 to 30% too narrow, by our tests.", "With spin–orbit coupling a gap in r²SCAN+rVV10 is usually too narrow, so it needn't be nearer the real one than the gap without."], "caution": "Some of these results are doubtful; see the notes after them.", "values": {"mean_surface_energy_J_per_m2": 0.54, "ionisation_energy_eV": [4.45, 4.36], "electron_affinity_eV": [3.12, 3.03], "ionisation_energy_hse06_eV": [4.59, 4.5], "electron_affinity_hse06_eV": [3.02, 2.93], "mean_tensile_surface_stress_averaged_over_directions_N_per_m": 0.2, "outer_atoms_move_out_from_slab_middle_A": [{"La": -0.38}, {"La": -0.37}]}, "structure": {"cell": {"a": 9.357, "c": 10.041}, "sites": [["Mg", "4a", 0, 0, 0], ["La", "8d", 0.379, 0.25, 0.125], ["Te", "16e", 0.0692, 0.1986, 0.3058]], "relaxed_in": "r²SCAN+rVV10", "starting_structure": "a guess, made by putting other elements into a known structure and scaling its cell", "slab": {"atoms": 84, "thickness_A": 20.5, "surface_cell": {"a": 8.31, "b": 15.62, "gamma": 81.8}}}, "ground_state": {"method": "r²SCAN+rVV10", "program": "dft", "energy_above_hull_meV_per_atom": 87, "magnetic_order": "none"}, "notes_on_the_results": {"notes": ["Relaxing moves Mg atoms by up to 1.0 Å, so the values are of a face that has rearranged, and may no longer end as it was cut.", "Relaxed in a learned potential, the crystal itself gains a little by distorting, which may have lowered this surface energy by up to 0.04 J/m².", "The values leave out spin–orbit coupling, which takes the crystal's gap from 1.34 to 1.08 eV, and can move both band edges."]}, "run_times": {"this_property": ["The learned potential PET-OMat, first guess at the structure, which DFT may not use (14 atoms): 8 s on 4 vCPUs (AMD EPYC).", "The learned potential PET-OMat, screening and relaxations of candidate slabs, 4 runs (at most 128 atoms): from 1.9 min (1 face) to 12 min (12 faces) on 16 vCPUs (AMD EPYC), summing to 19 min.", "r²SCAN+rVV10 single point, 35 runs: from 11 s (28 atoms, 24 k-points) to 7.0 min (84 atoms, 28 k-points, cell with vacuum) on 16 vCPUs, summing to 67 min.", "r²SCAN+rVV10 single point, 4 runs (14 atoms): from 19 s (42 k-points) to 39 s (45 k-points) on 4 vCPUs, summing to 2.0 min.", "r²SCAN+rVV10 relaxation in a fixed cell, 9 runs (cell with vacuum): from 22 s (28 atoms, 4 k-points, 5 steps) to 8.5 min (112 atoms, 6 k-points, 10 steps) on 16 vCPUs, summing to 19 min.", "r²SCAN+rVV10 single point with band energies, 4 runs (cell with vacuum): from 92 s (42 atoms, 9 k-points, bands at 20 k-points) to 6.1 min (84 atoms, 6 k-points, bands at 17 k-points) on 16 vCPUs (AMD EPYC), summing to 18 min.", "r²SCAN+rVV10 single point with band energies, 2 runs (14 atoms, bands at 1 k-point): 6 s (16 k-points) and 20 s (32 k-points) on 4 vCPUs.", "HSE06 single point with band energies (14 atoms, 32 k-points, bands at 1 k-point): 34 s on 16 vCPUs (AMD EPYC).", "HSE06 single point, 2 runs (56 atoms, 2 k-points, cell with vacuum): 78 s to 3.9 min each on 16 vCPUs.", "Together these used 34 vCPU-hours.", "These runs were for 10 cuts of its faces together."]}}